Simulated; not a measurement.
{"film": "amorphous In–W–Zn oxide (In:W:Zn = 3:1:2)", "defect": "one added H", "series": "Added H atoms in amorphous In–W–Zn oxide (In:W:Zn = 3:1:2), from site to site", "method": "Plane-wave PAW DFT in our DFT code, at the one k-point (¼, ¼, ¼) and at the film's own fixed lattice. r²SCAN found the structures, with the middle of a smooth cutoff at 330 eV in the searches and then at 540 eV. HSE06, DD-PBE0 and HISS are single points at those structures, at 510 eV. DD-PBE0 has 1/ε∞ = 0.254 of exact exchange, by the film's calculated ε∞, and HISS is a double range-separated hybrid. An even number of electrons was relaxed without spin, and then tested for a lower magnetic state in r²SCAN, but in the hybrids' single points only at saddles with a narrow gap, and where W has about a fifth or more of r²SCAN's highest filled level. \"HSE06, relaxed\" is no single point, but has each structure converged again in HSE06. At each charge DFT relaxed starting structures about the site, and for a full shell that stayed there a learned potential proposed more. The lowest form at the site was taken, which needn't be the lowest in the cell. Where hops were searched, it then settled, step by step, into any lower minimum that it reaches with its electrons kept, either over less than 0.2 eV or, if that minimum is no hop away, by a way no higher than its lowest hop. Values are for the settled form unless they say otherwise. No search was made for single electrons on one or two W ions, which r²SCAN may not hold. H was searched throughout one sphere, of radius 3.5 Å about an O, so its forms lie at different places. At +1 it's a hydroxyl. At −1 it was searched as H⁻ on metal, and separately as a hydroxyl beside two electrons that metals trap within 4.2 Å of the H, and a level takes the lower of those in each method unless it says otherwise. That second search mostly began by drawing two metals together as the O between them made way, or by making room for a lone pair on any Sn, Sb or Ge. It had no learned potential, hops or settling, so how fast its form arises is unknown, and charge 0 wasn't started from it. A formation energy has the Fermi level at the conduction edge, counts O from ½O₂ and H from ½H₂ at rest, and has Kumagai and Oba's correction for a charge's images. A level (q/q′) is the Fermi level at which those charges tie. Levels are counted from the same method's conduction edge in the perfect cell, with its atoms at rest, so a negative one is in the gap and a positive one in the band. That edge is at Γ, from a 2×2×2 mesh. Electrons that spread over more than a quarter of the atoms are the band's, and give no value. Atoms' shares and charges, lengths and harmonic wavenumbers are r²SCAN's. A free energy adds the ideal gas and three modes for each atom that comes or goes, and no other change in the film's vibrations or edges. To see whether the glass itself had relaxed, each full shell's form was undone, with any missing O put back in the best of up to 25 holes. A form one hop away wasn't, and may include such a gain. It's the end of one of the lowest few hops, and others may end lower. A metal counts as bonded to O and to H within 2.65 and 2.45 Å for In, 2.55 and 2.25 Å for W and 2.5 and 2.25 Å for Zn. A bond to O is broken or made if it passes that by 0.15 Å on both sides. Coordinates are in Å from the O, the vacant site, the H or the middle of two H.", "film's_making": "The film is modelled by 6 cubic and periodic cells of 155 atoms, with no surface and no hydrogen of their own. They're fully oxidised (In at +3, W at +6, Zn at +2), so no cation dopes them, and they have no carriers. A learned potential cooled each from a melt, at 30 K/ps from 1,900 to 700 K, at no pressure. Its cations began mixed at random, and cells so small can't show whether they would separate. r²SCAN relaxed the cells to zero pressure, though a cube keeps a shear stress, mostly of 1 to 2 GPa, and aged them: it put a vacancy (neutral, and +2) or a proton at each O, or a hydride beside each metal atom, relaxed, undid that and relaxed again, and kept forms that were over 0.04 eV lower with no O–O or metal–metal bond. A wider search can still find lower ones. A sputtered or ALD film isn't made so, and its structure may differ.", "known_errors": "A random sample of defects was repeated, across some tens of amorphous oxides of In or Sn with various other cations. At the same structures, 34 r²SCAN levels differed in VASP by 0.03 eV, and 70 formation energies by 0.05 (root mean squares; 2 and 4% of the gap). From each method's conduction edge, 136 levels lay on average 0.53 eV higher in r²SCAN than in the RPA with G₀W₀'s edge, and 0.38 higher in HSE06 (20 and 14% of G₀W₀'s gap). DD-PBE0's and HISS's differed from the RPA's by 2 and 4% of it (root mean squares), though their gaps are 19 and 23% wider. None of those was a one-electron level, or that of a hydroxyl's own search. At 16 sites in ten oxides with other cations than In, Ga and Zn, about 50% more starts were added to r²SCAN's search for a hydroxyl at −1. Fourteen kept their energy within 0.05 eV. One came out 0.09 eV higher, and one 0.74 lower, which lowers its level by about a third of r²SCAN's gap. The following tests are of the same methods in amorphous In–Ga–Zn oxides. At 34 sites r²SCAN's search was repeated with twice the effort and another seed. Of their 60 forms, 49 kept their energy within 0.05 eV. Seven came out lower, by up to 0.4 eV (about 30% of r²SCAN's gap), and four higher, by up to 0.75. Forms in five compositions were relaxed again in cells eight times as large, in r²SCAN at the lower cutoff and with no new search. Some bare vacancies then gave their electrons to the band, and fell by 0.4 to 1.5 eV (30% of r²SCAN's gap or more), so the small cell can hold forms that a film wouldn't. They were all three neutral ones whose filled level lay within 0.3 eV of the conduction edge, three of 13 from there to 0.7, and seven of nine at +1 within 0.6, but none of 13 deeper forms. With electrons kept at the defect, 39 levels moved by 0.05 eV (root mean square; 4% of that gap), and 81 formation energies by 0.06, but 20 others, in which more than five atoms move over 0.5 Å, by 0.18 (15%). Those tests were made before the hydroxyl was searched at −1. With about twice the starts its energy stayed within 0.05 eV at 17 of 24 sites, fell at six, by up to 0.3 eV (about 25% of r²SCAN's gap), and rose at one, by 0.4. A site then also starts from the whole cell's other minima, which lowered about one in eight, by a median of 0.3 eV and up to 1.2. Others may be missed by as much. In cells eight times as large, 20 forms with two electrons trapped beside one H were relaxed again too. Five of the nine whose filled level lay over r²SCAN's conduction edge or within 0.3 eV of it gave them to the band, but none of 11 deeper ones. With their electrons kept, their levels moved by 0.05 eV (root mean square; 3% of r²SCAN's gap). With the hydroxyl, 13 r²SCAN levels differed in VASP by 0.02 eV (2% of the gap), and 11 lay on average 0.57 eV over the RPA's, HSE06's 0.36 over, DD-PBE0's 0.04 under and HISS's 0.06 over (19, 12, 1 and 2% of G₀W₀'s gap). The correction for images puts its whole charge at the H, which by a model of two point charges lowers its level by about 0.02 eV.", "lab_check": "Nothing that this method gives for defects in this film has been checked against measurements. Against six measured amorphous oxides with Sn or Mg, HSE06's gaps were on average 31% too narrow, and HISS's and DD-PBE0's 12 and 15% off (root mean squares). What follows is of the same method in oxides of In, Ga and Zn alone. We found no measured thermodynamic level or formation energy of this defect in an amorphous film, so those and their trends with composition are unchecked. r²SCAN and HSE06 make H a shallow donor in crystalline ZnO, In₂O₃ and β-Ga₂O₃, as H or muonium is observed to be, while DD-PBE0 and HISS put its (+1/−1) level 0.3 eV under β-Ga₂O₃'s conduction edge. In dense amorphous InGaZnO₄ each method makes the lowest H⁺ stabler than the lowest H⁻ up to the conduction edge, in all eight cells, and in HSE06 no neutral atom was stable at any of 58 sites, as measured carriers and muons imply. A hydroxyl beside two trapped electrons, which was searched after that check, is stabler than the cell's lowest H⁺ at the edge in one of them in DD-PBE0 and HISS, and in none in r²SCAN or HSE06. With no bar set, H⁻'s filled level there (at the 50 or so sites where it stood out from the valence band) was on average 27% shallower in HSE06 than a measured state that grows with H but may be OH's, and 3 to 6% deeper in HISS and DD-PBE0. Five of hydrogen's harmonic wavenumbers in crystalline ZnO and In₂O₃ were 5.3% from measured ones in r²SCAN (root mean square, with the stretches' anharmonicity taken out), which just misses our bar of 5%. HSE06's gap of amorphous InGaZnO₄ is 21% under measured ones, and DD-PBE0's and HISS's are 8 to 9% over.", "cell": {"atoms": "In30 W10 Zn20 O95", "side_Å": 12.83, "film's_density_g/cm³": 6.67}, "site": "cell 1, site 108, an O that was chosen at random, apart from its cell's others", "cell's_gap_eV": {"r²SCAN": 1.93, "HSE06": 3.01, "DD-PBE0": 3.77, "HISS": 3.9, "HSE06, relaxed": 3.03}, "calculated_static_permittivity_in_the_correction": 18.7, "charges": [{"charge": "+1", "starting_structures": "54, of which 15 went to another place or bonding", "hydrogen_is": "a hydroxyl", "hydrogen": [{"nearest_O_Å": 0.984, "next_O_Å": 1.81, "between_those_O_Å": 2.72, "nearest_O's_metals": "Zn at 1.94 Å (4 O), Zn at 1.97 Å (4 O)", "Bader_charge_e": 0.61}], "from_the_chosen_site_Å": 2.52, "film's_change": {"furthest_move": "Zn by 1.66 Å", "move_over_0.5_Å": "3 Zn, 5 O and 1 In", "bonds_broken": "3 In–O and 3 Zn–O", "bonds_made": "2 In–O and 5 Zn–O"}, "atoms_within_3.5_Å_xyz": "H 0.00 0.00 0.00; O 0.18 -0.97 0.01; O -0.50 1.53 0.84; Zn 0.55 -1.22 -1.90; Zn 1.03 -1.21 1.74; O -0.67 1.01 -2.07; In -2.13 0.34 1.47; O -2.80 -0.66 -0.33; In -0.56 2.81 -0.85; In 1.20 2.33 1.82; O 2.59 1.90 0.32; O 1.53 0.43 2.81; O 2.06 0.00 -2.58; O -1.36 -1.76 -2.50; In -2.51 0.06 -2.40", "H's_wavenumbers_cm⁻¹": [3363, 1077, 890], "formation_energy_eV": {"r²SCAN": -0.54, "HSE06": -0.19, "DD-PBE0": 0.16, "HISS": 0.35, "HSE06, relaxed": -0.15}, "of_which_the_images'_correction_in_r²SCAN_eV": 0.08}, {"charge": "0", "searched_without": "any start from the hydroxyl beside trapped electrons, which with one electron may be a form too, and the lowest", "starting_structures": "2, of which 2 gave electrons to the conduction band", "no_form": "r²SCAN found none here, and the hybrids weren't tried."}, {"charge": "−1", "searched_as": "H⁻ on metal", "starting_structures": "45, of which 10 went to another place or bonding and 9 gave electrons to the conduction band", "hydrogen_is": "H on metal", "hydrogen": [{"nearest_O_Å": 2.342, "its_metals": "Zn at 1.73 Å (4 O), In at 1.76 Å (5 O), In at 2.40 Å (5 O)", "Bader_charge_e": -0.42}], "from_the_chosen_site_Å": 2.52, "film's_change": {"furthest_move": "O by 1.07 Å", "move_over_0.5_Å": "2 O and 1 In", "bonds_broken": "4 In–O", "bonds_made": "4 In–O"}, "atoms_within_3.5_Å_xyz": "H 0.00 0.00 0.00; Zn 0.28 1.38 -1.01; In 0.76 -1.57 0.24; O 0.85 1.97 0.94; In -2.35 -0.23 -0.42; O -1.89 0.11 1.51; O -1.32 0.64 -2.01; Zn -0.51 1.31 2.27; O 0.42 -1.72 -2.02; O -1.54 -2.22 -0.20; O 2.62 -0.49 0.66; O 1.83 0.58 -2.07; O 0.34 -2.12 2.30", "H's_wavenumbers_cm⁻¹": [1750, 953, 783], "highest_filled_Kohn–Sham_level_with_over_8%_on_H,_where_near_or_over_the_valence_edge_eV": {"r²SCAN": -1.46, "HSE06": -2.35, "DD-PBE0": -3.1, "HISS": -3.1, "HSE06, relaxed": -2.43}, "formation_energy_eV": {"r²SCAN": 1.43, "HSE06": 1.32, "DD-PBE0": 0.97, "HISS": 1.07, "HSE06, relaxed": 1.31}, "of_which_the_images'_correction_in_r²SCAN_eV": 0.07, "to_add_for_a_free_energy_eV": {"for its H, against 0.05 bar of H₂": {"100 °C": 0.33}}}, {"charge": "−1", "searched_as": "a hydroxyl beside two trapped electrons", "starting_structures": "93, of which 25 went to another place or bonding, 35 gave electrons to the conduction band and 4 trapped their charge elsewhere in the film", "hydrogen_is": "a hydroxyl", "hydrogen": [{"nearest_O_Å": 0.974, "next_O_Å": 1.97, "between_those_O_Å": 2.89, "nearest_O's_metals": "Zn at 1.99 Å (4 O), Zn at 2.02 Å (5 O), In at 2.26 Å (4 O)", "Bader_charge_e": 0.61}], "trapped_electrons": {"of_the_highest_filled_level": "In with 4 O has 22% (and gains 0.68 e), Zn with 3 O has 20% (and gains 0.39 e)", "closest_of_those_metals": "In–Zn at 2.50 Å, against 3.10 in the perfect film"}, "from_the_chosen_site_Å": 0.9, "film's_change": {"furthest_move": "O by 1.77 Å", "move_over_0.5_Å": "12 O, 6 Zn and 7 In", "bonds_broken": "7 In–O and 8 Zn–O", "bonds_made": "5 In–O and 3 Zn–O"}, "atoms_within_3.5_Å_xyz": "H 0.00 0.00 0.00; O 0.39 0.80 0.40; O -0.90 -1.76 -0.01; O 0.58 -0.68 -2.38; Zn 1.46 0.40 2.06; Zn 2.01 1.55 -0.46; In -2.62 -0.50 0.27; O -2.26 1.67 0.40; O 2.84 -0.03 0.36; O -2.06 -0.27 -2.15; In -0.44 2.75 1.18; In 0.29 -2.58 -1.58; O -0.73 1.93 -2.26; In -0.66 -2.42 1.99; O 0.51 -1.00 3.05; O -0.05 1.72 2.96; O -2.34 -1.15 2.30", "H's_wavenumbers_cm⁻¹": [3528, 885, 728], "trapped_electrons'_Kohn–Sham_level_eV": {"r²SCAN": -0.95, "HSE06": -1.55, "DD-PBE0": -2.26, "HISS": -2.01, "HSE06, relaxed": -1.63}, "formation_energy_eV": {"r²SCAN": 0.78, "HSE06": 0.45, "DD-PBE0": 0.11, "HISS": 0.05, "HSE06, relaxed": 0.42}, "of_which_the_images'_correction_in_r²SCAN_eV": 0.02, "relaxed_at_+1,_in_r²SCAN_at_the_lower_cutoff": {"over_the_form_given_at_+1_eV": 0.35, "film's_furthest_atom_from_its_first_place_Å": 1.13}}], "level_(+1/−1)_from_the_conduction_edge_eV": {"r²SCAN": 0.66, "HSE06": 0.32, "DD-PBE0": -0.03, "HISS": -0.15, "HSE06, relaxed": 0.29}, "that_level_with_each_form_at_−1_eV": {"searched as H⁻ on metal": {"r²SCAN": 0.98, "HSE06": 0.75, "DD-PBE0": 0.41, "HISS": 0.36, "HSE06, relaxed": 0.73}, "searched as a hydroxyl beside two trapped electrons": {"r²SCAN": 0.66, "HSE06": 0.32, "DD-PBE0": -0.03, "HISS": -0.15, "HSE06, relaxed": 0.29}}, "stable_charge_at_the_conduction_edge,_before_any_hop": {"r²SCAN": "+1", "HSE06": "+1", "DD-PBE0": "−1", "HISS": "−1", "HSE06, relaxed": "+1"}, "those_methods_agree_on_it": false, "notes": ["In the first form at −1, the film doesn't go back once the defect is undone, but in r²SCAN stays 0.28 eV over where it began.", "In the second form at −1, the film doesn't go back once the defect is undone, but in r²SCAN stays 0.33 eV over where it began."], "note_on_the_runs": "A run of rough relaxations has up to four, with the time of all and the steps of the longest.", "run_times": ["rough r²SCAN relaxations of a search, in our DFT code, 60 runs (155 to 156 atoms): 67 to 2,909 s each on 4 vCPUs (AMD EPYC, Intel Xeon).", "relaxations with a learned potential, and not DFT, 2 runs (156 atoms): 7 to 8 s each on one shared H100.", "r²SCAN relaxation and single point, in our DFT code, 7 runs (155 to 156 atoms): 230 to 696 s each on 8 vCPUs (AMD EPYC, Intel Xeon).", "single points in HSE06, DD-PBE0, HISS, with the search for lower states, in our DFT code, 2 runs (155 to 156 atoms): 51 to 58 s each on one H100.", "HSE06 relaxation and single point, in our DFT code, 2 runs (155 to 156 atoms): 25 to 36 s each on one H100.", "r²SCAN force constants by finite differences, in our DFT code, 3 runs (156 atoms): 288 to 705 s each on 8 vCPUs (AMD EPYC, Intel Xeon).", "single points in HSE06, DD-PBE0, HISS, with the search for lower states, in our DFT code, 2 runs (156 atoms): 719 to 1,757 s each on 16 vCPUs (AMD EPYC, Intel Xeon).", "HSE06 relaxation and single point, in our DFT code, 2 runs (156 atoms): 505 to 1,446 s each on 16 vCPUs (AMD EPYC, Intel Xeon).", "the molecule H₂ in each method, in our DFT code (2 atoms): 42 s on one H200.", "single points in r²SCAN, HSE06, DD-PBE0, HISS, with the search for lower states, in our DFT code (155 atoms): 127 s on one H100.", "single points in HSE06, with the search for lower states, in our DFT code (155 atoms): 38 s on one H100."]}